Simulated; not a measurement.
{"title": "H• breaking the Si–O back bond of (*O)₂SiF₂, from the O side, on amorphous SiO₂ with 4.1 F per nm², at site 2", "sort": "a radical's attack on a back bond", "process": "chemical etching, by neutral molecules or atoms in a vacuum, with no ions, light or solvent", "equation": "(*O)₂SiF₂ + H(g) → (*O)SiF₂• + *OH", "notation": "A star marks an atom that is bound to the rest of the solid, a dot a dangling bond, and (g) one molecule or atom in the gas.", "surface": "amorphous SiO₂ with 4.1 F per nm². The values are those of this slab's site 2 alone, and a glass's other sites can differ widely, even with the same formula.", "molecules": ["H, hydrogen atom"], "series": [{"series": "A radical breaks one of a surface atom's bonds (the surface: amorphous SiO₂ with 4.1 F per nm²; the site: 2; the bond: to *O (a back bond); the atom's end groups: F₂; the atom's bonds to the solid: 2; the atom that the radical attacks: its neighbour)", "what_changes": "the etchant", "here": "H"}, {"series": "A radical breaks one of a surface atom's bonds (the etchant: H; the surface: amorphous SiO₂ with 4.1 F per nm²; the site: 2; the bond: to *O (a back bond); the atom's end groups: F₂; the atom's bonds to the solid: 2)", "what_changes": "the atom that the radical attacks", "here": "its neighbour"}, {"series": "A radical breaks one of a surface atom's bonds (the etchant: H; the atom's end groups: F₂; the atom's bonds to the solid: 2; the atom that the radical attacks: its neighbour; the kind of bond: one to the solid)", "what_changes": "the surface and its site", "here": "amorphous SiO₂ with 4.1 F per nm²; site 2; (*O)₂SiF₂; bond to *O (a back bond)"}, {"series": "A radical breaks one of a surface atom's bonds (the etchant: H; the surface: amorphous SiO₂ with 4.1 F per nm²; the site: 2; the atom's end groups at first: F₂; the atom that the radical attacks: its neighbour; the kind of bond: one to the solid; the earlier steps' gas: HF)", "what_changes": "the number of earlier steps on that atom", "here": "0, (*O)₂SiF₂, bond to *O (a back bond)"}], "method": {"slab": "The slab was cut from a glass that the learned potential PET-MAD-S 1.6 quenched from the melt, and that r²SCAN+rVV10 relaxed to zero stress. Its lower part is held, and the cut bonds there are capped with H or OH. That potential chose which silanols to condense, and annealed the top, and r²SCAN+rVV10 then chose among several forms. F took the place of every silanol's OH, and one Si bears two. For this record DFT relaxed all but the 34 held atoms of the slab's 95 (Si₂₉H₆O₅₄F₆), in a periodic cell of 12.05 by 12.04 Å at 91° (1.45 nm²) that is 25 Å high. The cell's sides and the held atoms' places were set beforehand, with our DFT code, another plane-wave PAW code.", "dft": "Plane-wave PAW DFT in VASP 6.6.1, with a cutoff of 500 eV, the Γ point alone, Gaussian smearing of 0.01 eV and a dipole correction. Each gas is one molecule in a box, at the same cutoff. The PAW datasets are VASP's F_GW_new, H_GW, O_GW_new and Si, whose projectors are applied in real space on slabs. Structures were converged on r²SCAN+rVV10's own forces, to 0.03 eV/Å unless a doubt says otherwise, by our optimiser, in which a learned potential only chooses the next point. Each energy is then a single point from a fresh start, with its total moment held at a whole number. Where a closed shell on a slab had orbitals that polarise easily, or a narrow gap, a start with opposed moments was tried too, and a triplet if that won, if the gap was narrow or, in r²SCAN+rVV10, if one atom had filled and empty levels close together. A molecule with a small gap was tried at other total moments. Other methods began from r²SCAN+rVV10's moments, and on a slab kept an open shell's total. The lowest state is given, and that search can miss a lower one. The values in HSE06-D3(BJ), rev-vdW-DF2 and RPBE are such single points on r²SCAN+rVV10's structures, and not those methods' own minima or saddles. RPBE has no dispersion term, so can put a state that dispersion binds, as it does a large adsorbed molecule, far too high. Short launches in RPBE start each run, seed its spins, and print the charges of r²SCAN+rVV10's orbitals, which they then hold still. Their energies and forces, of which VASP can warn, aren't used. HSE06's exact exchange is on VASP's coarser grid (PRECFOCK = Fast), which by an estimate puts about 1% of such cases off by 0.02 to 0.05 eV, or over 10% of a small value.", "search": "Paths were searched with the potential PET-MAD (PET-MAD-S 1.6, learned from r²SCAN without spin), with D3(BJ) added. From 2 choices of reacting atoms it relaxed 97 poses with the bonds half made, tried to climb from 5 of them to saddles, and drove the bonds from 10 other starts, and found 6 paths, repeats included. 2 of the lowest paths were then tried in DFT. A path, or another reaction altogether, may exist. Beside those counts, a second search from 23 new starts, with another learned potential, offered DFT two further paths. Paths that begin after some other reaction were refused. Products with no other broken bond were also sought from every side of the bond. DFT also relaxed an adsorbed form that an earlier search had met on this surface, for this step or another. That gave the adsorbed complex. In a further try DFT led the etchant to the bond along 5 open lines, which PET-MAD had helped to choose. On a line, one of the etchant's atoms was held near points 0.2 Å apart while the rest relaxed roughly, and was then let go. Saddles were sought freely from the humps of any line that ended as asked. Of 5 starts, none gave the step's new bonds with no other change, and none took the etchant to another atom or bond.", "zero_point_terms": "They are harmonic, from the vibrations of 7 atoms at and around the reacting bonds, with all the others held. DFT's are from central differences of 0.03 Å, which soften the turning of an X–H, so that a free H₂'s or HF's reads up to about 200i cm⁻¹. "}, "known_errors": ["For five abstractions of H from silanes and germane by H or Br atoms in the gas, whose measured activation energies are 0.03 to 0.22 eV, r²SCAN+rVV10 and HSE06-D3(BJ) gave no barrier, and CCSD(T) on r²SCAN+rVV10's paths was 67% too low, so all missed our mark. The highest step of one atom's removal didn't predict the measured activation energies of eight whole etches of Si and SiO₂, and missed our mark. Three of those, all by halogens or their atoms, had a stage for which no path to a stable product was found, and the other five were off by 0.8 eV on average (about 80%). These checks, and any counts of repeated searches, are from calculations in our DFT code, another code. The quickest 26 of 28 steps that were searched afresh in both codes had the same sort of outcome, though in one a search found only a part of the path. Their r²SCAN+rVV10 barriers and other energies differed by a mean 0.018 eV (under 2%), and by at most 0.05 eV but for two reaction energies (0.13 and 0.28 eV), whose searches probably found different products. The other 2 weren't compared.", "In a random 44 steps with a whole barrier, a harder search from another seed moved that by a mean 0.04 eV (3%), and lowered no highest saddle by over 0.05 eV, but in two it found only a barrier 0.3 or 0.5 eV (5 or 48%) higher. Of eight with a partial or stray path, it lowered one by 1.05 eV (75% of those barriers' mean). Of 11 with no barrier, it gave a saddle in one. ", "Energies are electronic ones, extrapolated to no smearing, with no zero-point, thermal or entropy terms and no spin–orbit coupling. They hold for this slab and coverage, and the slab's size wasn't varied for this case.", "So the lack of a path doesn't show that this step is hard."], "doubts": ["Semilocal DFT spreads an unpaired electron too widely, which usually lowers a radical's barriers, and can remove them.", "Some of these results are doubtful; see the notes after them."], "reacting_bonds": {"mechanism_searched": "The radical binds to O, and the bond parts. An attack on the bond's other atom is another step.", "where_the_product's_search_began": "directly", "bonds_to_form": ["O70–H96"], "bonds_to_break": ["Si72–O70"]}, "outcome": "No path for this step was found, so the barrier is unknown. The search ended thus: “The search hadn't ended after 540 DFT calculations.” The product is the lowest that a separate search with the potential found, relaxed by DFT.", "values": [{"quantity": "barrier", "definition": "No path was found.", "eV": null}, {"quantity": "adsorption energy", "definition": "The energy of the adsorbed complex less that of the reactants apart. It's negative where the gas binds, before it reacts. Only places near the reacting sites were searched.", "eV": {"r²SCAN+rVV10": -0.11, "HSE06-D3(BJ)": -0.05, "rev-vdW-DF2": -0.11, "RPBE": 0.11}, "agreement": "The slab's 3 methods with dispersion agree on the sign, and span 0.06 eV, or 55% of r²SCAN+rVV10's value. RPBE, without dispersion, has the opposite sign to r²SCAN+rVV10.", "zero_point_term_to_add_eV": {"r²SCAN+rVV10": 0.04}}, {"quantity": "reaction energy, with further reactions", "definition": "The energy of the surface after the step less that of the reactants apart. It's negative where the step releases energy. It isn't that of the equation as written, since other bonds have changed too (in the surface after the step, Si48–O63 parted).", "eV": {"r²SCAN+rVV10": 0.51, "HSE06-D3(BJ)": 0.63, "rev-vdW-DF2": 0.28, "RPBE": 0.46}, "agreement": "The slab's 3 methods with dispersion agree on the sign, and span 0.35 eV, or 69% of r²SCAN+rVV10's value. RPBE, without dispersion, has the same sign as r²SCAN+rVV10.", "zero_point_term_to_add_eV": {"r²SCAN+rVV10": 0.26}}], "states": {"about": "All of these are r²SCAN+rVV10's, unless a key names another method. An atom's number is its place in the cell, and a bonded neighbour is any atom within about 1.3 times the sum of the covalent radii, which at a saddle can be a mere contact. Energies count from the surface before the step, with any arriving gas far away. Stiff vibrations are the harmonic ones above 1300 cm⁻¹, of the atoms around the reacting bonds alone. An atom's moment is that within its Voronoi cell. A slab's gap and edges are those of the whole thin slab at its k-points, surface states and underside included, so they aren't the material's own. The dipole is the whole cell's, and is positive where its positive end is on top. Bader's charges are from VASP's smooth valence density, in basins that critic2 found, and in tests lay up to 0.23 e from those of our DFT code (about 6% of Si's, and 10% of H's). ", "in_order": [{"state": "the surface before the step", "is": "a minimum", "lengths_Å": {"Si72–O70": 1.61}, "bonded_neighbours_Å": {"O70": "Si79 1.61, Si72 1.61", "Si72": "F92 1.56, F93 1.58, O60 1.60, O70 1.61"}, "bader_charges_e": {"O70": -1.61, "Si72": 3.27}, "gap_eV": {"r²SCAN+rVV10": 6.49, "HSE06-D3(BJ)": 7.63}, "band_edges_from_the_vacuum_eV": {"r²SCAN+rVV10": {"highest_filled": -8.84, "lowest_empty": -2.35}, "HSE06-D3(BJ)": {"highest_filled": -9.82, "lowest_empty": -2.19}}, "dipole_e_Å": -0.9, "angles_deg": {"Si72–O70–Si79": 128}}, {"state": "the arriving gas", "is": "an atom of H", "bonded_neighbours_Å": {"H96": "none"}, "bader_charges_e": {"H96": 0.0}, "moments_muB": {"molecule": 1.0, "H96": 1.0}}, {"state": "the adsorbed complex", "is": "a minimum off the path, the lowest that was found with the gas whole, which may lie at another site", "energy_eV": -0.11, "lengths_Å": {"H96–O38": 2.74, "H96–O63": 2.83}, "bonded_neighbours_Å": {"O38": "Si34 1.63, Si45 1.64", "O63": "Si48 1.62, Si74 1.63", "H96": "none"}, "bader_charges_e": {"O38": -1.63, "O63": -1.62, "H96": 0.01}, "moments_muB": {"cell": 1.0, "H96": 0.94}, "gap_eV": {"r²SCAN+rVV10": 4.86, "HSE06-D3(BJ)": 6.43}, "dipole_e_Å": -0.9}, {"state": "the surface after the step", "is": "a minimum", "energy_eV": 0.51, "lengths_Å": {"O70–H96": 0.96, "Si72–O70": 2.97}, "stiff_vibrations_per_cm": [3832], "bonded_neighbours_Å": {"O70": "H96 0.96, Si79 1.62", "Si72": "F92 1.57, F93 1.57, O60 1.61, O63 1.63", "H96": "O70 0.96"}, "bader_charges_e": {"O70": -1.48, "Si72": 3.28, "H96": 0.69}, "moments_muB": {"cell": 1.0, "Si48": 0.67}, "gap_eV": {"r²SCAN+rVV10": 2.71, "HSE06-D3(BJ)": 3.33}, "band_edges_from_the_vacuum_eV": {"r²SCAN+rVV10": {"highest_filled": -6.03, "lowest_empty": -3.32}, "HSE06-D3(BJ)": {"highest_filled": -6.54, "lowest_empty": -3.21}}, "dipole_e_Å": -0.67, "other_bonds_since_the_reactants": "O63–Si72 formed, and Si48–O63 parted"}]}, "structures": {"about": "Positions in Å of the reacting groups and the atoms that hold them, with the vacuum along +z. The minima and saddles are r²SCAN+rVV10's. The slab is periodic in its plane, so two bonded atoms may be printed a cell apart.", "the surface before the step": "O60 7.99 5.92 13.03; O63 7.09 2.81 13.47; O70 9.70 6.71 14.93; Si72 8.53 5.68 14.51; Si79 11.30 6.49 14.89; F92 7.35 5.78 15.53; F93 9.17 4.24 14.59", "the surface after the step": "O60 7.85 5.73 13.02; O63 7.77 3.33 14.42; O70 9.81 7.38 14.77; Si72 8.32 4.86 14.29; Si79 11.32 6.81 14.95; F92 7.88 5.58 15.61; F93 9.88 4.66 14.24; H96 9.39 7.80 15.52"}, "notes_on_the_results": {"doubts": ["This is one patch of 1.5 nm² of one glass, whose sites differ from each other and from other patches'. It has strained small rings, and hollows about 5 Å deep. Its highest filled level lies at its back.", "By the surface after the step, Si48–O63 parted too. The equation doesn't show that, and the energies include it."]}, "run_times": ["search for the step's paths with the learned potential PET-MAD and D3(BJ) (96 atoms): 2,125 s on 16 vCPUs (Intel Xeon).", "starts for a second search with the learned potential PET-MAD and D3(BJ) (96 atoms): 244 s on 8 vCPUs (Intel Xeon).", "searches for saddles and their ends with a learned potential, and not DFT (96 atoms): 64 s on one shared H100.", "single points on a second search's paths with the learned potential PET-MAD and D3(BJ) (96 atoms): 60 s on 4 vCPUs (AMD EPYC).", "r²SCAN+rVV10 relaxation in VASP, with the learned potential PET-MAD choosing the steps (95 atoms): 599 s on 16 vCPUs (AMD EPYC).", "r²SCAN+rVV10 single point in VASP, after a rough start in RPBE, 5 runs (95 to 96 atoms): 283 to 435 s each on 32 vCPUs (AMD EPYC, Intel Xeon).", "r²SCAN+rVV10 relaxation of a molecule in VASP, with the learned potential PET-MAD choosing the steps (1 atoms): 103 s on 8 vCPUs (AMD EPYC).", "r²SCAN+rVV10 single point of a molecule in VASP, after a rough start in RPBE (1 atoms): 146 s on 8 vCPUs (AMD EPYC).", "r²SCAN+rVV10 search for saddles and their ends in VASP, with the learned potential PET-MAD choosing the steps (96 atoms): 64,092 s on 32 vCPUs (AMD EPYC).", "r²SCAN+rVV10 relaxation in VASP, with the learned potential PET-MAD choosing the steps, 4 runs (96 atoms): 439 to 2,760 s each on 32 vCPUs (AMD EPYC, Intel Xeon).", "search for the lowest product with the learned potential PET-MAD and D3(BJ) (96 atoms): 380 s on 16 vCPUs (AMD EPYC).", "rev-vdW-DF2 single point of a molecule in VASP, after a rough start in RPBE (1 atoms): 72 s on 8 vCPUs (AMD EPYC).", "RPBE single point of a molecule in VASP, after a rough start in RPBE (1 atoms): 32 s on 8 vCPUs (Intel Xeon).", "HSE06-D3(BJ) single point of a molecule in VASP, after a rough start in RPBE (1 atoms): 55 s on 8 vCPUs (AMD EPYC).", "rev-vdW-DF2 single point in VASP, after a rough start in RPBE, 3 runs (95 to 96 atoms): 107 to 419 s each on 16 vCPUs (AMD EPYC, Intel Xeon).", "RPBE single point in VASP, after a rough start in RPBE, 3 runs (95 to 96 atoms): 193 to 280 s each on 16 vCPUs (AMD EPYC, Intel Xeon).", "HSE06-D3(BJ) single point in VASP, after a rough start in RPBE, 3 runs (95 to 96 atoms): 260 to 611 s each on 32 vCPUs (AMD EPYC, Intel Xeon).", "r²SCAN+rVV10 force constants by finite differences in VASP, 3 runs (95 to 96 atoms): 1,747 to 4,124 s each on 32 vCPUs (AMD EPYC, Intel Xeon).", "r²SCAN+rVV10 force constants by finite differences in VASP (1 atoms): 307 s on 8 vCPUs (AMD EPYC).", "search for open lines to the bond with the learned potential PET-MAD and D3(BJ) (96 atoms): 299 s on 16 vCPUs (Intel Xeon).", "r²SCAN+rVV10 search for a direct attack in VASP, with the learned potential PET-MAD choosing the steps, 5 runs (96 atoms): 2,217 to 5,078 s each on 32 vCPUs (AMD EPYC, Intel Xeon).", "search for an intact product with the learned potential PET-MAD and D3(BJ) (96 atoms): 396 s on 16 vCPUs (Intel Xeon)."]}